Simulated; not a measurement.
{"formula": "Mg4CdSe5", "space_group": "P3m1", "property": "spontaneous polarisation and its reversal", "method": {"name": "r²SCAN+rVV10, by the Berry phase along a path from a relaxed non-polar structure, at 0 K", "program": "The DFT code, with our own scripts for that structure, the path, the branch and the barrier", "known_error": "In our tests on 22 ferroelectric phases, the polarisation at 0 K was typically 28% from the one measured at finite temperature and usually too high, by half or more in all five with barriers under 5 meV per atom. At worst it was 6.6 times the measured one in SrBi₂Ta₂O₉ and 3.5 times in Sn₂P₂S₆, or 1.9 and 2.3 times other published values, which we took up only after seeing those misses. No measurement tests the barrier or the field."}, "notes": ["The polarisation is the change from the reference, a non-polar structure halfway to the reversed crystal, on the one branch that the Berry phase follows over 6 points of a path from there to the crystal, which are interpolated and not relaxed. It is the charge that this route carries, and one that moves other atoms, or turns whole molecules, can give another size or the opposite sign.", "The reference was relaxed with its symmetry held, and is given with its own axes, origin and order of sites.", "The shifts of the crystal's sites run from the reference to the crystal, and are measured from the mean of the Se atoms.", "The ideal field comes from the path's steepest slope of the energy against the polarisation, with the whole crystal turning over at once. Real crystals switch at far lower fields, by moving the walls between domains, if they don't break down first.", "Of three far references that were found, DFT was given only the one that a learned potential, PET-OMat, chose after relaxing each itself. No value here is the potential's.", "References were sought only in the crystal's primitive cell. An antipolar order that needs a larger cell wasn't tried, and could lie far lower, even below the crystal.", "Beside a near reference, a far one is taken for the top of the polar well only where a firm path with a low barrier leads to it.", "The remaining notes are on the crystal's structure and ground state.", "The gap in r²SCAN+rVV10 is typically 20 to 30% too narrow, by our tests."], "caution": "Some of these results are doubtful; see the notes after them.", "structure": {"cell": {"a": 4.232, "c": 34.205}, "sites": [["Mg", "1a", 0, 0, 0], ["Mg", "1a", 0, 0, 0.1974], ["Mg", "1a", 0, 0, 0.395], ["Mg", "1a", 0, 0, 0.5926], ["Mg", "1a", 0, 0, 0.7964], ["Mg", "1b", "1/3", "2/3", 0.0986], ["Mg", "1b", "1/3", "2/3", 0.2962], ["Mg", "1b", "1/3", "2/3", 0.4938], ["Cd", "1b", "1/3", "2/3", 0.6932], ["Cd", "1b", "1/3", "2/3", 0.8968], ["Se", "1a", 0, 0, 0.1222], ["Se", "1a", 0, 0, 0.3198], ["Se", "1a", 0, 0, 0.5174], ["Se", "1a", 0, 0, 0.7212], ["Se", "1a", 0, 0, 0.9248], ["Se", "1b", "1/3", "2/3", 0.0234], ["Se", "1b", "1/3", "2/3", 0.221], ["Se", "1b", "1/3", "2/3", 0.4186], ["Se", "1b", "1/3", "2/3", 0.6158], ["Se", "1b", "1/3", "2/3", 0.8194]], "relaxed_in": "r²SCAN+rVV10", "starting_structure": "a calculated one from the Alexandria database"}, "values": {"spontaneous_polarisation_μC_per_cm2": 50.1, "switching_barrier_upper_bound_meV_per_atom": 57.6, "polar_well_depth_upper_bound_meV_per_atom": 55.6, "ideal_switching_field_upper_bound_MV_per_cm": 21.8, "its_components_along_the_axes_μC_per_cm2": {"c": -50.1}, "quanta_between_branches_μC_per_cm2": {"c": 103}, "shifts_along_the_polarisation_Å": {"Mg1": 0.9, "Mg2": 0.85, "Mg3": 0.8, "Mg4": 0.75, "Mg5": 0.82, "Mg6": 0.88, "Mg7": 0.83, "Mg8": 0.78, "Cd1": 0.84, "Cd2": 0.9, "Se1": 0.07, "Se2": 0.02, "Se3": -0.03, "Se4": -0.13, "Se5": -0.05, "Se6": 0.1, "Se7": 0.04, "Se8": -0.01, "Se9": -0.05, "Se10": 0.03}, "reference_band_gap_eV": 1.42, "reference_energy_above_the_crystal_meV_per_atom": 55.6, "reference_structure": {"space_group": "P-6m2", "cell": {"a": 4.512, "c": 28.345}, "sites": [["Mg", "1a", 0, 0, 0], ["Mg", "1d", "1/3", "2/3", 0.5], ["Mg", "2g", 0, 0, 0.2058], ["Mg", "2g", 0, 0, 0.4019], ["Mg", "2h", "1/3", "2/3", 0.3038], ["Cd", "2h", "1/3", "2/3", 0.1026], ["Se", "1b", 0, 0, 0.5], ["Se", "1c", "1/3", "2/3", 0], ["Se", "2g", 0, 0, 0.1028], ["Se", "2g", 0, 0, 0.3039], ["Se", "2h", "1/3", "2/3", 0.2059], ["Se", "2h", "1/3", "2/3", 0.4019]]}}, "ground_state": {"method": "r²SCAN+rVV10", "program": "dft", "energy_above_hull_meV_per_atom": 17, "magnetic_order": "none"}, "notes_on_the_results": {"notes": ["The path has a hump, 72% of the way from the crystal to the reference. It may be far smaller or absent on a better path, and another route could be easier. Without the hump, the barrier would be the reference's own height.", "The path has a gap at every point that was calculated.", "The search went on to far references, which take a large shear, or a shift of over 1.2 Å for some atom or 0.56 Å as a root mean square. Their paths' values are printed only for comparison, since a real crystal may well not switch by so long a route.", "A far one, in space group P4/mmm, lies 5.1 meV per atom above the crystal. Its unrelaxed path's barrier is 121 meV per atom, and it carries 50.1 μC/cm²."]}, "run_times": {"this_property": ["r²SCAN+rVV10 relaxation, 2 runs (20 atoms): 42 s (25 k-points, 4 steps) and 57 s (36 k-points, 8 steps) on 4 vCPUs.", "r²SCAN+rVV10 relaxation, 2 runs (20 atoms): 11 s (64 k-points, 4 steps) and 28 s (32 k-points, 11 steps) on 16 vCPUs (AMD EPYC).", "r²SCAN+rVV10 single point (20 atoms, 128 k-points): 29 s on 4 vCPUs (AMD EPYC 9R45).", "r²SCAN+rVV10 single point (20 atoms, 98 k-points): 7 s on 16 vCPUs (AMD EPYC).", "r²SCAN+rVV10 single point with band energies (20 atoms, 25 k-points, bands at 30 k-points): 4 s on one H100 GPU.", "r²SCAN+rVV10 single point with band energies, 2 runs (20 atoms): 14 s (64 k-points, bands at 10 k-points) and 17 s (25 k-points, bands at 3 k-points) on 4 vCPUs.", "r²SCAN+rVV10 single point with band energies, 2 runs (20 atoms, 64 k-points): 13 s (bands at 63 k-points) and 17 s (bands at 21 k-points) on 16 vCPUs.", "r²SCAN+rVV10 single point with Berry-phase polarisation, 17 runs (20 atoms): from 1.7 min to 9.1 min (both of those: 98 k-points) on 4 vCPUs, summing to 79 min.", "r²SCAN+rVV10 single point with Berry-phase polarisation (20 atoms, 72 k-points): 57 s on 16 vCPUs (AMD EPYC).", "The learned potential PET-OMat, screening of polarisation-switching paths (20 atoms, 3 paths): 14 s on 4 vCPUs (Intel Xeon).", "Together these used 6.1 vCPU-hours and 4 s of an H100."]}}